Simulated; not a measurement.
{"formula": "AlN", "space_group": "P6_3mc", "property": "a dopant's or impurity's charge states, levels and formation energy", "of": {"defect": "Mn on Al's site"}, "series": ["Guests on Al's site in AlN (P6_3mc)", "Mn on Al's site in different crystals"], "results": {"r²SCAN": {"method": {"name": "r²SCAN supercell at one k-point, searched from several starting structures in PBEsol, corrected for its size, and set against HSE06's band edges, with the energies of the states that are stable or nearly so from a larger supercell of 156 atoms", "program": "VASP 6.6.1 for the supercells and the alignment of the band edges, and our DFT code for the host's permittivities, gap in HSE06 and competing phases, with our own scripts for the search, the relaxations and the size correction", "known_error": "As it's run here, against 45 measured levels of 3d metals on a site (19 in Si or Ge), this method was 0.21 eV off on average, or 17% of the gap (101% at worst), and mostly too high, where guessing mid-gap is 24% off. Any that it didn't find in the gap (8) count as at its edge. That missed our pass mark, since it often mistook the change from one guest to another. As it's run here, 30 levels of 3d metals were 0.19 eV from measured ones on average, or 22% of their mean depth, and mostly too high. Any that it didn't find in the gap (1) count as at its edge. The tests of the method as it's run here weren't blind: the calculation, and our rules for which values count, were refined after results on those cases had been seen, though nothing was fitted to them. With earlier builds and no larger supercell, a blind test passed our mark on 28 levels of Ti to Cu, nearly all in tetrahedral semiconductors, whose depths were 0.18 eV from measured ones on average (21% of the mean depth), though both in gaps of over 3.5 eV were 0.8 eV too high. Formation energies were checked only for 8 interstitial 3d metals in Si, and were 0.43 eV (16%) from measured ones on average, and mostly too low.", "formation_energies": "They are VASP's, all lowered by 0.05 eV, which is our DFT code's difference from it on single points at a charge of −1, each with its own elements. That is because VASP's PAW files here are lighter. At a charge of +2 the shifted energy still lies about 0.10 eV above our DFT code's."}, "values": {"host_band_gap_in_HSE06_eV": 5.6, "stable_charges": [2, 1, 0, -1], "transition_levels": [{"charges": "+2/+1", "above_valence_band_eV": 1.19, "below_conduction_band_eV": 4.41}, {"charges": "+1/0", "above_valence_band_eV": 1.81, "below_conduction_band_eV": 3.78}, {"charges": "0/-1", "above_valence_band_eV": 2.69, "below_conduction_band_eV": 2.91}], "formation_energy_with_fermi_level_at_valence_band_top_eV": {"+2": -1.53, "+1": -0.34, "0": 1.47, "-1": 4.16, "-2": 10.35}, "formation_energy_with_fermi_level_in_mid_gap_eV": 1.36, "growth_for_these_energies": {"favours_the_defect": "most", "chemical_potentials_from_elements_at_0_K_eV": {"Mn": -0.43, "Al": -2.23}, "in_equilibrium_with": ["N₂ gas at 1000 K and 1 bar", "solid Mn₃N₂ from the Materials Project"]}, "unpaired_electrons": {"+2": 2, "+1": 3, "0": 4, "-1": 5}, "capture_of_a_carrier": {"charge_before": 0, "captures": "electron", "zero_phonon_line_eV": 2.91, "relaxation_energy_eV": 0.78, "mean_phonon_energy_meV": 86, "huang_rhys_factor": 9.0, "classical_barrier_to_nonradiative_capture_eV": 1.46, "emission_peak_if_radiative_eV": 2.13, "emission_width_at_300_K_eV": 0.63}}, "bader_charges": {"method": "Bader's partition of r²SCAN's density in our DFT code, on VASP's structures and spins, in units of e. They are usually much smaller than formal charges.", "by_the_cell's_charge": {"+2": {"guest": 1.7, "atom_that_it_replaces": 2.5, "nearest_neighbours": [{"element": "N", "count": 4, "mean_charge": -1.94, "in_the_perfect_crystal": -2.5}]}, "+1": {"guest": 1.63, "atom_that_it_replaces": 2.5, "nearest_neighbours": [{"element": "N", "count": 4, "mean_charge": -2.11, "in_the_perfect_crystal": -2.5}]}, "0": {"guest": 1.5, "atom_that_it_replaces": 2.5, "nearest_neighbours": [{"element": "N", "count": 4, "mean_charge": -2.26, "in_the_perfect_crystal": -2.5}]}, "−1": {"guest": 1.28, "atom_that_it_replaces": 2.5, "nearest_neighbours": [{"element": "N", "count": 4, "mean_charge": -2.39, "in_the_perfect_crystal": -2.5}]}}}, "second_code": {"method": "Our DFT code repeated the stable states in r²SCAN as single points on VASP's structures and spins, with its own PAW files and its own energies of the elements. It then searched each for a lower electronic state, with the spin free and the atoms held. The structures, the band edges, any change in a larger supercell and any hydrogen-like estimate are taken from the first calculation, so those aren't checked.", "levels_above_valence_band": {"(+2/+1)": {"VASP_eV": 1.19, "dft_eV": 1.23, "difference_as_percent_of_the_gap": 0.8}, "(+1/0)": {"VASP_eV": 1.81, "dft_eV": 1.84, "difference_as_percent_of_the_gap": 0.5}, "(0/−1)": {"VASP_eV": 2.69, "dft_eV": 2.72, "difference_as_percent_of_the_gap": 0.6}}, "formation_energy_from_the_elements_in_mid_gap": {"VASP_eV": 3.21, "dft_eV": 3.16, "difference_as_percent": -1.7}, "search_by_charge": {"+2": "It found no state more than 0.05 eV lower.", "+1": "It found no state more than 0.05 eV lower.", "0": "It found no state more than 0.05 eV lower.", "−1": "It found no state more than 0.05 eV lower."}}}, "HSE06": {"method": {"name": "HSE06 supercell at one k-point, with the atoms relaxed from where r²SCAN left them after a search in PBEsol, and corrected for its size, with r²SCAN's changes of energy in a larger supercell of 156 atoms", "program": "Our DFT code, after the semilocal runs in VASP 6.6.1, with our own scripts for the search, the relaxations and the size correction", "known_error": "As it's run here, against 45 measured levels of 3d metals on a site (19 in Si or Ge), this method was 0.18 eV off on average, or 16% of the gap (101% at worst), where guessing mid-gap is 24% off. Any that it didn't find in the gap (7) count as at its edge. That missed our pass mark, since it often mistook the change from one guest to another. As it's run here, 30 levels of 3d metals were 0.18 eV from measured ones on average, or 21% of their mean depth. Any that it didn't find in the gap (5) count as at its edge. The tests of the method as it's run here weren't blind: the calculation, and our rules for which values count, were refined after results on those cases had been seen, though nothing was fitted to them."}, "values": {"host_band_gap_eV": 5.6, "stable_charges": [2, 1, 0, -1], "transition_levels": [{"charges": "+2/+1", "above_valence_band_eV": 0.72, "below_conduction_band_eV": 4.88}, {"charges": "+1/0", "above_valence_band_eV": 1.3, "below_conduction_band_eV": 4.29}, {"charges": "0/-1", "above_valence_band_eV": 2.29, "below_conduction_band_eV": 3.31}], "capture_of_a_carrier": {"charge_before": 0, "captures": "electron", "zero_phonon_line_eV": 3.31, "relaxation_energy_eV": 0.86, "mean_phonon_energy_meV": 88, "huang_rhys_factor": 9.8, "classical_barrier_to_nonradiative_capture_eV": 1.75, "emission_peak_if_radiative_eV": 2.45, "emission_width_at_300_K_eV": 0.67}}}, "DD-RSH-CAM": {"method": {"name": "DD-RSH-CAM supercell at one k-point, with the atoms relaxed from where r²SCAN left them after a search in PBEsol, and corrected for its size, with r²SCAN's changes of energy in a larger supercell of 156 atoms", "program": "Our DFT code, after the semilocal runs in VASP 6.6.1, with our own scripts for the search, the relaxations and the size correction", "known_error": "As it's run here, against 42 measured levels of 3d metals on a site (19 in Si or Ge), this method was 0.23 eV off on average, or 19% of the gap (89% at worst), where guessing mid-gap is 24% off. Any that it didn't find in the gap (7) count as at its edge. That missed our pass mark, since it often mistook the change from one guest to another. It gave no value for 3 more. As it's run here, 27 levels of 3d metals were 0.44 eV from measured ones on average, or 51% of their mean depth. We count that as a miss. Any that it didn't find in the gap (7) count as at its edge. It gave no value for 3 more, which may be the harder ones. The tests of the method as it's run here weren't blind: the calculation, and our rules for which values count, were refined after results on those cases had been seen, though nothing was fitted to them."}, "values": {"host_band_gap_eV": 6.4, "stable_charges": [2, 1, 0, -1], "transition_levels": [{"charges": "+2/+1", "above_valence_band_eV": 0.61, "below_conduction_band_eV": 5.79}, {"charges": "+1/0", "above_valence_band_eV": 1.28, "below_conduction_band_eV": 5.12}, {"charges": "0/-1", "above_valence_band_eV": 2.38, "below_conduction_band_eV": 4.02}], "capture_of_a_carrier": {"charge_before": 0, "captures": "electron", "zero_phonon_line_eV": 4.02, "relaxation_energy_eV": 0.91, "mean_phonon_energy_meV": 89, "huang_rhys_factor": 10.3, "classical_barrier_to_nonradiative_capture_eV": 2.64, "emission_peak_if_radiative_eV": 3.1, "emission_width_at_300_K_eV": 0.69}}}}, "agreement": "The functionals r²SCAN, HSE06 and DD-RSH-CAM agree that this defect can turn positive (a donor level) or negative (an acceptor level), and that it is stable at a charge of +2, +1, 0 and −1. A level counts here however deep it is, and needn't dope the crystal. Of the levels that can be compared, (+1/0) differs most: r²SCAN, HSE06 and DD-RSH-CAM put it 32%, 23% and 20% of the way up their gaps, and differ by 12% of the gap. These results aren't independent: the hybrids start from r²SCAN's structures and spins, or from each other's, and try no other charge, and r²SCAN takes HSE06's band edges.", "formation_energy_from_the_elements_in_mid_gap": {"about": "The guest comes from its element at 0 K, and any atom that it replaces returns to its own, so no compound limits their chemical potentials. The Fermi level is in the middle of HSE06's gap, and each method has its own lowest charge there. The elements have r²SCAN's structures and magnetic orders in each method, but for weak moments and moves worth under 0.05 eV, and any change that r²SCAN found in a larger supercell is added in each. Unless it's noted otherwise, the r²SCAN and rev-vdW-DF2 values are VASP's, shifted by our DFT code's difference from it on single points in r²SCAN. The HSE06 value comes from the same code and supercells as its levels, with no dispersion forces. The rev-vdW-DF2 value comes from single points in VASP on r²SCAN's structures and spins, at each charge within 0.5 eV of the lowest in r²SCAN. HSE06's and rev-vdW-DF2's formation energies haven't been checked against measurements. The charge in mid-gap is −1 in r²SCAN, −1 in HSE06, 0 in rev-vdW-DF2. HSE06's value rests on elemental Mn, and a hybrid is poorly suited to a magnetic metal.", "r²SCAN": {"program": "VASP, shifted towards our DFT code", "charge": -1, "energy_eV": 3.16}, "HSE06": {"program": "our DFT code", "charge": -1, "energy_eV": 2.48, "by_charge_with_fermi_level_at_valence_band_top_eV": {"+2": 0.96, "+1": 1.68, "0": 2.98, "−1": 5.27}}, "rev-vdW-DF2": {"program": "VASP, shifted towards our DFT code", "charge": 0, "energy_eV": 3.66}, "agreement": {"on_the_sign": "they agree", "spread_eV": 1.18, "spread_as_percent_of_the_mean_size": 38}}, "explaining_quantities": {"about": "These are for the first supercell, and the charges that came out stable, except those whose energy is only an estimate. Each functional relaxes from the last one's structure, and stops once it's predicted to gain under 8 meV more (16 in r²SCAN, after its first step), so distances may be a few hundredths of an Å off its own minimum, or still the last one's. One k-point can split bonds that should be equal, by as much as 6% for a soft centre in a narrow gap, and so a splitting of that size doesn't show a real distortion. A guest's move off its site may be false too. Orbitals are Kohn–Sham ones at the supercell's one k-point, which misses the band edges, and count from that functional's own valence-band top with no correction for the cell's charge, so they aren't transition levels. The nearest atoms needn't all be bonded.", "host_band_edges_on_r²SCAN's_structure_with_the_mean_potentials_aligned": {"r²SCAN": {"valence_band_top_eV": 0.0, "conduction_band_bottom_eV": 4.91}, "HSE06": {"valence_band_top_eV": -0.65, "conduction_band_bottom_eV": 4.95}}, "host_static_permittivity_in_r²SCAN_principal_values": [7.8, 7.8, 9.2], "r²SCAN": {"moments_and_shares": "within VASP's atomic spheres", "nearest_atoms_of_the_replaced_atom_Å": {"N": [1.89, 1.89, 1.89, 1.9]}, "by_charge": {"+2": {"nearest_atoms_Å": {"N": [1.81, 1.81, 1.81, 1.82]}, "guest_off_its_site_Å": 0.01, "largest_move_of_a_host_atom_Å": 0.09, "the_cell's_moment_μB": 2, "moment_on_the_guest_μB": 1.97, "highest_filled_orbital": {"eV": -0.28, "percent_on_the_guest": 6}, "lowest_empty_orbital": {"eV": 1.49, "percent_on_the_guest": 62}}, "+1": {"nearest_atoms_Å": {"N": [1.88, 1.89, 1.89, 1.91]}, "guest_off_its_site_Å": 0.05, "largest_move_of_a_host_atom_Å": 0.06, "the_cell's_moment_μB": 3, "moment_on_the_guest_μB": 2.81, "highest_filled_orbital": {"eV": 0.96, "percent_on_the_guest": 55}, "lowest_empty_orbital": {"eV": 1.62, "percent_on_the_guest": 61}}, "0": {"nearest_atoms_Å": {"N": [1.92, 1.98, 1.99, 1.99]}, "guest_off_its_site_Å": 0.01, "largest_move_of_a_host_atom_Å": 0.11, "the_cell's_moment_μB": 4, "moment_on_the_guest_μB": 3.58, "highest_filled_orbital": {"eV": 1.34, "percent_on_the_guest": 58}, "lowest_empty_orbital": {"eV": 1.91, "percent_on_the_guest": 64}}, "-1": {"nearest_atoms_Å": {"N": [2.06, 2.06, 2.06, 2.07]}, "guest_off_its_site_Å": 0.02, "largest_move_of_a_host_atom_Å": 0.19, "the_cell's_moment_μB": 5, "moment_on_the_guest_μB": 4.27, "highest_filled_orbital": {"eV": 1.85, "percent_on_the_guest": 67}, "lowest_empty_orbital": {"eV": 5.33, "percent_on_the_guest": 86}}}}, "HSE06": {"moments_and_shares": "Hirshfeld's and Voronoi's, in our DFT code", "nearest_atoms_of_the_replaced_atom_Å": {"N": [1.89, 1.89, 1.89, 1.9]}, "by_charge": {"+2": {"nearest_atoms_Å": {"N": [1.79, 1.79, 1.79, 1.81]}, "guest_off_its_site_Å": 0.02, "largest_move_of_a_host_atom_Å": 0.11, "the_cell's_moment_μB": 2, "moment_on_the_guest_μB": 2.05, "highest_filled_orbital": {"eV": -0.3, "percent_on_the_guest": 1}, "lowest_empty_orbital": {"eV": 2.42, "percent_on_the_guest": 45}}, "+1": {"nearest_atoms_Å": {"N": [1.87, 1.87, 1.87, 1.91]}, "guest_off_its_site_Å": 0.04, "largest_move_of_a_host_atom_Å": 0.07, "the_cell's_moment_μB": 3, "moment_on_the_guest_μB": 2.9, "highest_filled_orbital": {"eV": 0.5, "percent_on_the_guest": 30}, "lowest_empty_orbital": {"eV": 2.47, "percent_on_the_guest": 46}}, "0": {"nearest_atoms_Å": {"N": [1.91, 1.98, 1.98, 1.98]}, "guest_off_its_site_Å": 0.02, "largest_move_of_a_host_atom_Å": 0.1, "the_cell's_moment_μB": 4, "moment_on_the_guest_μB": 3.6, "highest_filled_orbital": {"eV": 0.87, "percent_on_the_guest": 31}, "lowest_empty_orbital": {"eV": 2.88, "percent_on_the_guest": 51}}, "-1": {"no_atom_moved_in_this_functional": true, "nearest_atoms_Å": {"N": [2.06, 2.06, 2.06, 2.07]}, "guest_off_its_site_Å": 0.02, "largest_move_of_a_host_atom_Å": 0.19, "the_cell's_moment_μB": 5, "moment_on_the_guest_μB": 4.35, "highest_filled_orbital": {"eV": 1.44, "percent_on_the_guest": 42}, "lowest_empty_orbital": {"eV": 6.5, "percent_on_the_guest": 31}}}}, "DD-RSH-CAM": {"moments_and_shares": "Hirshfeld's and Voronoi's, in our DFT code", "nearest_atoms_of_the_replaced_atom_Å": {"N": [1.89, 1.89, 1.89, 1.9]}, "by_charge": {"+2": {"nearest_atoms_Å": {"N": [1.87, 1.87, 1.87, 1.88]}, "guest_off_its_site_Å": 0.02, "largest_move_of_a_host_atom_Å": 0.08, "the_cell's_moment_μB": 2, "moment_on_the_guest_μB": 3.32, "highest_filled_orbital": {"eV": -0.33, "percent_on_the_guest": 0}, "lowest_empty_orbital": {"eV": 2.56, "percent_on_the_guest": 28}}, "+1": {"nearest_atoms_Å": {"N": [1.91, 1.91, 1.93, 1.96]}, "guest_off_its_site_Å": 0.05, "largest_move_of_a_host_atom_Å": 0.11, "the_cell's_moment_μB": 3, "moment_on_the_guest_μB": 3.61, "highest_filled_orbital": {"eV": 0.13, "percent_on_the_guest": 15}, "lowest_empty_orbital": {"eV": 2.89, "percent_on_the_guest": 32}}, "0": {"nearest_atoms_Å": {"N": [1.92, 2.0, 2.0, 2.0]}, "guest_off_its_site_Å": 0.01, "largest_move_of_a_host_atom_Å": 0.12, "the_cell's_moment_μB": 4, "moment_on_the_guest_μB": 3.84, "highest_filled_orbital": {"eV": 0.43, "percent_on_the_guest": 17}, "lowest_empty_orbital": {"eV": 3.78, "percent_on_the_guest": 49}}, "-1": {"nearest_atoms_Å": {"N": [2.07, 2.07, 2.08, 2.1]}, "guest_off_its_site_Å": 0.0, "largest_move_of_a_host_atom_Å": 0.2, "the_cell's_moment_μB": 5, "moment_on_the_guest_μB": 4.5, "highest_filled_orbital": {"eV": 0.94, "percent_on_the_guest": 25}, "lowest_empty_orbital": {"eV": 7.39, "percent_on_the_guest": 2}}}}}, "structure": {"host": {"relaxed_in": "r²SCAN", "relaxed_by": "our DFT code", "cell": {"a": 3.107, "c": 4.979}, "sites": [["Al", "2b", "1/3", "2/3", 0], ["N", "2b", "1/3", "2/3", 0.3816]], "starting_structure": "a measured one from the Crystallography Open Database"}, "defect_in_r²SCAN": {"supercell_vectors_Å": [[7.768, 2.691, -4.979], [-1.554, 8.072, -4.979], [7.768, 2.691, 4.979]], "the_16_nearest_atoms_from_the_guest_by_charge_Å": {"+2": [["N", 1.49, -0.86, -0.55], ["N", -1.49, -0.86, -0.55], ["N", 0.0, 1.73, -0.55], ["N", 0.0, 0.0, 1.82], ["N", 0.0, 0.0, -3.08], ["Al", 1.54, -0.89, -2.54], ["Al", -1.55, -0.89, -2.54], ["Al", 0.0, 1.79, -2.54], ["Al", 0.0, 1.85, 2.5], ["Al", -1.6, -0.92, 2.5], ["Al", 1.6, -0.92, 2.5], ["Al", 3.14, 0.04, 0.04], ["Al", 1.54, -2.74, 0.04], ["Al", -1.61, 2.7, 0.04], ["Al", -3.14, 0.04, 0.04], ["Al", 1.6, 2.71, 0.04]], "+1": [["N", -0.05, 1.81, -0.53], ["N", -0.01, 0.01, 1.89], ["N", -1.59, -0.85, -0.53], ["N", 1.59, -0.91, -0.53], ["N", -0.01, 0.01, -3.03], ["Al", 1.55, -0.89, -2.47], ["Al", -1.57, -0.88, -2.47], ["Al", -0.03, 1.8, -2.47], ["Al", 1.57, -0.9, 2.52], ["Al", -1.6, -0.9, 2.53], ["Al", -1.57, -2.7, 0.06], ["Al", -0.02, 1.84, 2.53], ["Al", 1.56, 2.71, 0.06], ["Al", 1.55, -2.72, 0.06], ["Al", 3.13, 0.02, 0.06], ["Al", -1.62, 2.72, 0.06]], "0": [["N", 0.0, 0.0, 1.92], ["N", 1.64, -0.95, -0.59], ["N", -0.01, 1.9, -0.59], ["N", -1.65, -0.95, -0.59], ["N", -0.01, 0.0, -3.04], ["Al", 1.56, -0.9, -2.48], ["Al", -1.57, -0.9, -2.48], ["Al", -0.01, 1.81, -2.48], ["Al", 1.57, -0.91, 2.49], ["Al", -0.01, 1.82, 2.49], ["Al", -1.58, -0.91, 2.49], ["Al", 3.13, 0.01, 0.01], ["Al", 1.56, -2.71, 0.01], ["Al", -1.57, -2.71, 0.01], ["Al", 1.56, 2.71, 0.01], ["Al", -1.57, 2.71, 0.01]], "-1": [["N", -1.69, -0.97, -0.66], ["N", -0.01, 1.95, -0.66], ["N", 1.69, -0.97, -0.66], ["N", 0.0, 0.0, 2.07], ["Al", 1.56, -0.9, 2.49], ["Al", 0.0, 1.8, 2.49], ["Al", -1.56, -0.9, 2.49], ["Al", 0.0, 1.81, -2.51], ["Al", -1.57, -0.9, -2.51], ["Al", 1.56, -0.9, -2.51], ["N", 0.0, 0.0, -3.1], ["Al", 1.55, 2.7, -0.02], ["Al", -1.57, -2.69, -0.02], ["Al", 3.12, -0.01, -0.02], ["Al", 1.57, -2.69, -0.02], ["Al", -3.12, -0.01, -0.02]]}}}, "notes": {"on all the methods": ["Charges from +4 to −4 were calculated, in a supercell of 64 atoms whose images lie 9.6 Å apart. There, at one mean-value k-point, away from Γ, VASP relaxed 71 defect structures with PBEsol, and then, with r²SCAN, the best at each charge that the defect held. A relaxation stops, often at its first step in the second functional, once it is predicted to gain under 4 meV more in the first or 8 meV in the second (16 after its first step), and that gain is counted. One that runs out of steps may have up to 50 meV left. The size correction (after Kumagai and Oba) uses a static permittivity of 7.8 to 9.2 by axis. Of the structures in PBEsol, 16 began from random distortions, at charges of +2, +1, 0 and −1. Where PBEsol left other forms near the best there, the lowest few were relaxed in r²SCAN too. Last, two in PBEsol began from the best structure of a nearby charge. That stage found no clearly lower state that is counted.", "Only the nearest neighbours are listed, so longer bonds may be left out.", "Every value leaves out spin–orbit coupling, which in r²SCAN hardly changes the host's gap.", "The host was relaxed with its symmetry kept. On a coarser k-mesh that both codes took, VASP's gap with the supercell's PAW files differs from our DFT code's in HSE06 by −0.013 eV (−0.2%), and in DD-RSH-CAM by −0.056 eV (−0.9%). The conduction-band bottom is set by our DFT code's gap, so depths below it from VASP's cells would change by as much against VASP's own.", "DD-RSH-CAM's share of exact exchange comes from the electronic permittivity in r²SCAN, and wasn't made self-consistent. Fitted to the screening in the random-phase approximation on r²SCAN's bands, its inverse range is 1.43 Å⁻¹.", "The search can still miss a lower structure. In 91 settled defects of a random sample, twelve further random starting structures at each charge that they held lowered the least energy at some Fermi level by over 0.1 eV in 11, in r²SCAN's first supercell. The median of those falls was 0.4 eV (17% of the gap), and the largest 1.9 eV. Counting unstable charges too, 27 of 424 states fell by over 0.1 eV. This record's values include no such further random structures.", "To scale any error here, 0.1 eV is 1.8% of this crystal's gap in HSE06. The tests and other runs of ours that the methods' notes cite mostly used earlier builds of the programs."], "on r²SCAN": ["Aligned by the mean electrostatic potential, HSE06's valence-band top lies 0.65 eV below r²SCAN's, and its conduction-band bottom 0.04 eV above r²SCAN's, whose gap is 4.91 eV with the supercell's settings. Unless it is said below, a deep level stays put while those edges move, so its depth changes by that edge's shift.", "With r²SCAN, VASP also relaxed the states that are stable or nearly so in a larger supercell, of 156 atoms whose images lie 12.3 Å apart, and corrected them likewise. That changed their energies by −0.02 eV at +2, +0.03 eV at +1, −0.01 eV at 0 and −0.01 eV at −1. The results include those changes, while the structures and the relaxation that follows a capture are the first cell's. Any other charge takes the change of the nearest one that was repeated. Counting from the valence-band top, the first cell alone gave (+2/+1) at 1.14 eV; (+1/0) at 1.84 eV; (0/−1) at 2.69 eV.", "At a charge of +2, with two unpaired electrons and 92% of the atoms' spin on one Mn, it has 4 N at 1.81 Å, where Al had 4 N at 1.89 Å. At a charge of +1, with three unpaired electrons and 93% of the atoms' spin on one Mn, it has 4 N at 1.89 Å, where Al had 4 N at 1.89 Å. At a charge of 0, with four unpaired electrons and 93% of the atoms' spin on one Mn, it has 4 N at 1.92 to 1.99 Å, where Al had 4 N at 1.89 Å. At a charge of −1, with five unpaired electrons and 95% of the atoms' spin on one Mn, it has 4 N at 2.06 Å, where Al had 4 N at 1.89 Å.", "At a charge of 0 the defect can capture an electron from the conduction-band bottom, which frees 2.91 eV. The atoms then move, by 1.0 amu^½ Å in mass-weighted distance, and give 0.78 eV to phonons, so the emission peaks at 2.13 eV. Of that relaxation, 0.26 eV is the correction for the cell's size, mostly for the ions' polarisation beyond it. The motion and its forces are only those within the cell. By the forces that set off that motion, the phonons' mean energy is 86 meV, and so the Huang–Rhys factor is 9.0. That makes the band 0.61 eV wide at half its height in the cold, and 0.63 eV at 300 K. The two states' parabolas cross 1.5 eV up, which is the classical barrier to capture without light. Any error in HSE06's gap passes into these energies. Stiff modes rule the phonons' mean energy, so the Huang–Rhys factor is a lower bound. This isn't the light of a transition within Mn's own d or f shells, which wasn't calculated. In our tests of an earlier version of this method in GaN, emission peaks were 0.15 to 0.9 eV too low, or 4 to 26% of its gap.", "Where Mn has a partly filled d or f shell, its levels are less sure, since r²SCAN misplaces such a shell.", "With the Fermi level at the valence-band top, the formation energy is 0.45 eV at a charge of +4, 17.27 eV at −3 and 24.50 eV at −4. By these runs those charges are never stable, and in a larger cell the defect may not keep them.", "N₂ is taken as no richer than at 1000 K and 1 bar, and all else is at 0 K. With the Fermi level less than 0.77 eV above the valence-band top, or less than 1.44 eV below the conduction-band bottom, its energy is below zero, so it would form until it had pushed the Fermi level back.", "HSE06 often makes so wide a gap too narrow, by a few tenths of an eV or, in the widest, by over 2 eV, so levels may lie further from one edge or both than is given, and one just inside the true gap may be missed. The edges' error also passes into the formation energies of charged states, and of those with a shallow or localised carrier.", "The chemical potentials rest on energies at 0 K in r²SCAN, by our DFT code, of the elements, the host and any competing phases, each relaxed within its symmetry and searched for lower magnetic states in small cells. Those phases were picked from lists of known and predicted crystals by earlier calculations and learned potentials' estimates, so one may have been missed. Unmeasured cells that seem to be only the host with a little of the guest weren't counted."], "on HSE06": ["Our DFT code then relaxed the perfect cell and nine of the defect's structures in HSE06, on the same lattice. The perfect cell's atoms hardly moved. The valence-band top and the gap of 5.60 eV are HSE06's by our DFT code for the crystal's own cell, whose atoms were relaxed likewise, but on a k-mesh and with its symmetry kept. That hardly changed the gap.", "At each structure's end our DFT code searched for a lower electronic state, with the net spin free. The atoms were held in that search, so it can miss a state that is lower only once they have moved. For the states that count it found none more than 0.03 eV lower.", "With r²SCAN, VASP also relaxed the states that are stable or nearly so in a larger supercell, of 156 atoms whose images lie 12.3 Å apart, and corrected them likewise. That changed their energies by −0.02 eV at +2, +0.03 eV at +1, −0.01 eV at 0 and −0.01 eV at −1. HSE06 wasn't run in that cell, and its energies at those charges are given the same changes. Any other charge takes the change of the nearest one that was repeated.", "As the Fermi level rises through the gap, the defect's charge goes from +2 to +1, then 0, then −1. (+2/+1) lies 0.72 eV above the valence-band top and 4.88 eV below the conduction-band bottom. (+1/0) lies 1.30 eV above the valence-band top and 4.29 eV below the conduction-band bottom. (0/−1) lies 2.29 eV above the valence-band top and 3.31 eV below the conduction-band bottom.", "Counting from the valence-band top, the study from r²SCAN's energies, in the same gap, has (+2/+1) at 1.19 eV; (+1/0) at 1.81 eV; (0/−1) at 2.69 eV.", "At a charge of +2, with two unpaired electrons and 90% of the atoms' spin on one Mn, it has 4 N at 1.80 Å, where Al had 4 N at 1.89 Å. At a charge of +1, with three unpaired electrons and 90% of the atoms' spin on one Mn, it has 4 N at 1.87 to 1.91 Å, where Al had 4 N at 1.89 Å. At a charge of 0, with four unpaired electrons and 88% of the atoms' spin on one Mn, it has 4 N at 1.91 to 1.98 Å, where Al had 4 N at 1.89 Å. At a charge of −1, with five unpaired electrons and 87% of the atoms' spin on one Mn, it has 4 N at 2.06 Å, where Al had 4 N at 1.89 Å.", "The defect's own relaxation in HSE06 gained 0.12 eV at +4, 0.01 eV at +2, 0.01 eV at +1, 0.00 eV at 0, 0.00 eV at −1, 0.01 eV at −2, 0.07 eV at −3 and 0.01 eV at −4.", "At a charge of 0 the defect can capture an electron from the conduction-band bottom, which frees 3.31 eV. The atoms then move, by 1.0 amu^½ Å in mass-weighted distance, and give 0.86 eV to phonons, so the emission peaks at 2.45 eV. Of that relaxation, 0.27 eV is the correction for the cell's size, mostly for the ions' polarisation beyond it. The motion and its forces are only those within the cell. By the forces that set off that motion, the phonons' mean energy is 88 meV, and so the Huang–Rhys factor is 9.8. That makes the band 0.65 eV wide at half its height in the cold, and 0.67 eV at 300 K. The two states' parabolas cross 1.7 eV up, which is the classical barrier to capture without light. Any error in HSE06's gap passes into these energies. Stiff modes rule the phonons' mean energy, so the Huang–Rhys factor is a lower bound. This isn't the light of a transition within Mn's own d or f shells, which wasn't calculated. This hybrid's light, as it's calculated here, wasn't checked against measurement.", "Where Mn has a partly filled d or f shell, its levels are less sure, since its starting structures and spins come from semilocal functionals, and a hybrid too can misplace such a shell.", "HSE06 often makes so wide a gap too narrow, by a few tenths of an eV or, in the widest, by over 2 eV, so levels may lie further from one edge or both than is given, and one just inside the true gap may be missed."], "on DD-RSH-CAM": ["Our DFT code then relaxed the perfect cell and nine of the defect's structures in DD-RSH-CAM, on the same lattice. The perfect cell's atoms hardly moved. The valence-band top and the gap of 6.40 eV are DD-RSH-CAM's by our DFT code for the crystal's own cell, whose atoms were relaxed likewise, but on a k-mesh and with its symmetry kept. That hardly changed the gap. DD-RSH-CAM's share of exact exchange falls from 100% at short range to 24% at long range, which is the inverse of the crystal's electronic permittivity, and is half way between at 0.3 Å.", "At each structure's end our DFT code searched for a lower electronic state, with the net spin free. The atoms were held in that search, so it can miss a state that is lower only once they have moved. At a charge of +4 it found a state 0.36 eV lower, with a net moment of 0.0 μB, which isn't counted, since a carrier is in a band or a wide orbital there, which gains too much by exchange with itself in so small a cell.", "With r²SCAN, VASP also relaxed the states that are stable or nearly so in a larger supercell, of 156 atoms whose images lie 12.3 Å apart, and corrected them likewise. That changed their energies by −0.02 eV at +2, +0.03 eV at +1, −0.01 eV at 0 and −0.01 eV at −1. DD-RSH-CAM wasn't run in that cell, and its energies at those charges are given the same changes. Any other charge takes the change of the nearest one that was repeated.", "As the Fermi level rises through the gap, the defect's charge goes from +2 to +1, then 0, then −1. (+2/+1) lies 0.61 eV above the valence-band top and 5.79 eV below the conduction-band bottom. (+1/0) lies 1.28 eV above the valence-band top and 5.12 eV below the conduction-band bottom. (0/−1) lies 2.38 eV above the valence-band top and 4.02 eV below the conduction-band bottom.", "Counting from the valence-band top, the study from r²SCAN's energies, in HSE06's gap of 5.6 eV, has (+2/+1) at 1.19 eV; (+1/0) at 1.81 eV; (0/−1) at 2.69 eV. That puts (+2/+1) 4.41 eV, (+1/0) 3.78 eV and (0/−1) 2.91 eV below HSE06's conduction-band bottom.", "At a charge of +2, with two unpaired electrons and 71% of the atoms' spin on one Mn, it has 4 N at 1.87 Å, where Al had 4 N at 1.89 Å. At a charge of +1, with three unpaired electrons and 81% of the atoms' spin on one Mn, it has 4 N at 1.91 to 1.96 Å, where Al had 4 N at 1.89 Å. At a charge of 0, with four unpaired electrons and 90% of the atoms' spin on one Mn, it has 4 N at 1.92 to 2.00 Å, where Al had 4 N at 1.89 Å. At a charge of −1, with five unpaired electrons and 90% of the atoms' spin on one Mn, it has 4 N at 2.08 Å, where Al had 4 N at 1.89 Å.", "The defect's own relaxation in DD-RSH-CAM gained 0.31 eV at +4, 0.08 eV at +2, 0.04 eV at +1, 0.01 eV at 0, 0.02 eV at −1, 0.04 eV at −2, 0.43 eV at −3 and 0.19 eV at −4.", "At a charge of 0 the defect can capture an electron from the conduction-band bottom, which frees 4.02 eV. The atoms then move, by 1.1 amu^½ Å in mass-weighted distance, and give 0.91 eV to phonons, so the emission peaks at 3.10 eV. Of that relaxation, 0.27 eV is the correction for the cell's size, mostly for the ions' polarisation beyond it. The motion and its forces are only those within the cell. By the forces that set off that motion, the phonons' mean energy is 89 meV, and so the Huang–Rhys factor is 10. That makes the band 0.67 eV wide at half its height in the cold, and 0.69 eV at 300 K. The two states' parabolas cross 2.6 eV up, which is the classical barrier to capture without light. Any error in DD-RSH-CAM's gap passes into these energies. Stiff modes rule the phonons' mean energy, so the Huang–Rhys factor is a lower bound. This isn't the light of a transition within Mn's own d or f shells, which wasn't calculated. This hybrid's light, as it's calculated here, wasn't checked against measurement.", "Where Mn has a partly filled d or f shell, its levels are less sure, since its starting structures and spins come from semilocal functionals, and a hybrid too can misplace such a shell."]}, "run_times": ["HSE06 single point, with a search for lower states, in our DFT code (64 atoms): 76 s on 8 vCPUs (AMD EPYC).", "HSE06 relaxation, with a search for lower states, in our DFT code (64 atoms): 37 s on 8 vCPUs (AMD EPYC).", "HSE06 band edges of the host in our DFT code, 2 runs (4 atoms): 5 to 7 s each on 16 vCPUs (AMD EPYC, Intel Xeon).", "HSE06 relaxation of the host's own cell in our DFT code (4 atoms): 16 s on 8 vCPUs (Intel Xeon).", "HSE06 relaxation, with a search for lower states, in our DFT code, 9 runs (64 atoms): 14 to 31 s each on one H200.", "DD-RSH-CAM single point, with a search for lower states, in our DFT code (64 atoms): 127 s on 8 vCPUs (AMD EPYC).", "DD-RSH-CAM relaxation, with a search for lower states, in our DFT code (64 atoms): 60 s on 8 vCPUs (AMD EPYC).", "DD-RSH-CAM band edges of the host in our DFT code (4 atoms): 6 s on 16 vCPUs (AMD EPYC).", "DD-RSH-CAM relaxation of the host's own cell in our DFT code (4 atoms): 20 s on 8 vCPUs (Intel Xeon).", "DD-RSH-CAM relaxation, with a search for lower states, in our DFT code, 8 runs (64 atoms): 22 to 65 s each on one H200.", "DD-RSH-CAM relaxation, with a search for lower states, in our DFT code (64 atoms): 41 s on one H100.", "HSE06 single point, with a search for lower states, in our DFT code (64 atoms): 11 s on one H200.", "DD-RSH-CAM single point, with a search for lower states, in our DFT code (64 atoms): 18 s on one H200.", "HSE06 single point of a reference in our DFT code, 2 runs (1 to 29 atoms): 12 to 1,140 s each on 8 vCPUs (AMD EPYC).", "r²SCAN single point, with a search for lower states, in our DFT code, 5 runs (64 atoms): 27 to 32 s each on 8 vCPUs (AMD EPYC).", "r²SCAN single point of a reference in our DFT code, 2 runs (1 to 29 atoms): 3 to 81 s each on 8 vCPUs (AMD EPYC)."]}